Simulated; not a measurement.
{"formula": "SrCoAgP", "space_group": "P4/nmm", "property": "magnetic ground state among collinear orders", "method": {"name": "r²SCAN", "program": "dft", "known_error": "On metals of V to Ni other than oxides and halides in our tests, it told rightly whether a magnet has a net moment or is an antiferromagnet in 82 of 96, made strong magnets' net moments 14% too large on average, and gave moments to 13 of 22 that have no magnetic order. Its competing phases and elements may have used any of our builds. Put on one zero, their energies agreed within 0.13 meV per atom in nine of ten, but about one magnetic run in fifty ended in another state."}, "notes": ["The moments are spins alone, and a site's is that within a sphere whose radius is about 0.4 of its atom's shortest bond.", "r²SCAN puts the magnetic metals Cr, Fe and Co too low in energy beside many of their compounds, so one that has been made can seem unstable, most of all where that element is among its competing phases.", "Plain r²SCAN's moments in the antiferromagnetic metals that we tested were about right where the measured ones are large, but 1 to 2 μB too high where those are about 2 μB or less. Plain r²SCAN also gives moments, small or large, to many metals that have no magnetic order."], "caution": "Some of these results are doubtful; see the notes after them.", "values": {"magnetic_order": "antiferromagnetic", "kind_of_order_is_decided_in_this_method": false, "net_moment_μB_per_formula_unit": 0.0, "site_moments_μB": {"Co": [0.61, -0.61]}, "list_of_orders": [{"order": "the ground state's order (spins opposed in none of the Co–Co pairs at 2.70 Å and all at 11.03 Å)", "energy_meV_per_magnetic_atom": -2.2}, {"order": "spins opposed in none of the Co–Co pairs at 2.70 Å and half at 11.03 Å", "energy_meV_per_magnetic_atom": -1.0}, {"order": "parallel spins", "energy_meV_per_magnetic_atom": 0}, {"order": "spins opposed in half of the Co–Co pairs at 2.70 Å and half at 11.03 Å", "energy_meV_per_magnetic_atom": 25}, {"order": "spins opposed in all of the Co–Co pairs at 2.70 Å and all at 11.03 Å (0.2 μB on Co)", "energy_meV_per_magnetic_atom": 83}]}, "structure": {"origin_choice": 2, "cell": {"a": 3.823, "c": 11.028}, "sites": [["Sr", "2c", 0.25, 0.25, 0.2442], ["Co", "2a", 0.75, 0.25, 0], ["Ag", "2b", 0.75, 0.25, 0.5], ["P", "2c", 0.25, 0.25, 0.8985]], "relaxed_in": "r²SCAN", "starting_structure": "a calculated one from the Alexandria database"}, "ground_state": {"method": "r²SCAN", "program": "dft", "energy_above_hull_meV_per_atom": 69}, "notes_on_the_results": {"notes": ["By their coarse meshes of k-points, the list's energies can be several meV off.", "The magnetic order is undecided, since the lowest states are too close to rank with confidence. One of them has a net moment of 0.6 μB per formula unit, and the values are for another. Spins are parallel out to 10.81 Å, and opposed in all of the Co–Co pairs at 11.03 Å and in none at 11.14 Å. The spins form alternating (001) layers, 11.0 Å apart.", "This is the lowest state found from 13 collinear starts. The list's distances and energies, per Co, are from rougher runs with fewer k-points, on the structure relaxed from parallel spins. With the full k-points, and relaxed only where that promised a gain, this state lies 1.6 meV per Co below parallel spins. Relaxing this order promised next to no gain, so its structure is the one to which the parallel start relaxed. The list leaves out further states, from +26 up."]}}